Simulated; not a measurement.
{"formula": "HfRhGa", "space_group": "P-62m", "property": "Bader charges", "method": {"name": "r²SCAN, with Bader's analysis of the density", "program": "our DFT code", "known_error": "In our tests on over 100 crystals, our DFT code's and VASP's mean charges of an element differed by 0.01 e in the median, and by about 0.3 e at most, in perchlorates, where our DFT code's match a calculation with all the electrons."}, "notes": ["Sites are numbered by element in the order of the structure's list, and are given only where an element's atoms differ by 0.05 e or more.", "A Bader charge is not an oxidation state: in a salt it's usually smaller, and in an alloy it also counts how the atoms share the space.", "Our own script averages the atoms' charges, and gives any maximum of the density on a bond between two like atoms of a non-metal or metalloid to those atoms.", "Electrons between the atoms, as in an electride, count as an atom's unless the density has a maximum there.", "The values leave out spin–orbit coupling."], "values": {"mean_charges_e": {"Hf": 1.66, "Rh": -1.52, "Ga": -0.14}, "charges_of_unlike_sites_e": {"Rh1": -1.23, "Rh2": -1.67}, "mean_basin_volumes_Å3": {"Hf": 13.5, "Rh": 20.6, "Ga": 15.5}}, "structure": {"cell": {"a": 7.28, "c": 3.237}, "sites": [["Hf", "3f", 0.3894, 0, 0], ["Rh", "1a", 0, 0, 0], ["Rh", "2d", "1/3", "2/3", 0.5], ["Ga", "3g", 0.7239, 0, 0.5]], "relaxed_in": "r²SCAN", "starting_structure": "a calculated one from the Materials Project"}, "ground_state": {"method": "r²SCAN", "program": "our DFT code", "energy_above_hull_meV_per_atom": 0, "magnetic_order": "none"}, "run_times": {"this_property": ["Our DFT code, r²SCAN single point with Bader charges (9 atoms, 735 k-points): 41 s on 4 vCPUs (AMD EPYC)."]}}